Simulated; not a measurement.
{"subject": "Diffusion of Sb in place of Si, with one Si vacancy, along the coincidence interface of Si-terminated CoSi2(111) with Si-terminated 3C-SiC(111)", "series": ["Vacancies, alone or with a guest, diffusing along the coincidence interface of Si-terminated CoSi2(111) with Si-terminated 3C-SiC(111), in which the moving element changes", "Diffusion of Sb in place of Si, with one Si vacancy, along interfaces of CoSi2 (fluorite), in which the liner or cap changes"], "method": "Plane-wave PAW r²SCAN, at a cutoff of 510 eV, with no spin–orbit coupling, zero-point energy, tunnelling or entropy. The periodic cell has 212 sites and one defect, 11.3 Å from its images. Its size is fixed, as are the atoms at its second interface, 12.5 Å away through the CoSi2 and 10.1 Å on the other side. The perfect crystal's cell has 96 sites, and meshes that are about as dense. A learned potential proposed the defect's forms and the hops between them, some of several atoms at once, from 4.5 Å into the CoSi2, where heights are negative, to 1.0 Å beyond the interface. Any Si site of the SiC in that zone counted as the wire's do. The guest wasn't tried on the other sites of the SiC or inside that, where it may lie lower. An optimiser of ours then relaxed on r²SCAN's forces the forms that might be lowest, and the forms and saddles of the lowest routes, aiming at 0.03 eV/Å, on 4 k-points and with a Gaussian smearing of 0.25 eV. Those runs had no spin. It passed by those of the host's hops that the potential, corrected by the case's DFT results, put about 0.3 eV or more under their route's top. For some lesser hop it found only a path that stays under the route's top, and no saddle. Hops in which atoms pass from site to site in a ring round the cell, or that take an antisite about half its width from the rest of the defect, were left out. Each relaxed hop was traced from end to end, in steps that move no atom by more than about 1 Å, so a short one may have no points but its ends and its top. No frequencies were calculated. Each energy is a single point on 25 k-points, with a search for lower electronic states, extrapolated from a smearing of 0.15 eV. There the program solves a few k-points and interpolates to the rest, and the search's trials take a coarser mesh. The other methods are such single points on r²SCAN's deciding structures, on 25 k-points, scaled to their own volume of CoSi2: PBEsol (390 eV, lengths × 0.9993) and RPBE (390 eV, lengths × 1.0144). Lengths, charges and moments are r²SCAN's. A route is a chain of hops that carries Sb on without end, at least partly along the named direction, and its migration barrier is its highest point over that defect's lowest form. A guest and its vacancy or extra atom travel together, within about half the cell's width, so routes on which they part are left out. Of the host's atoms only Si was sent from site to site, so forms and routes with antisites weren't sought, though any that turned up count. They could raise or lower the barrier. Each migration barrier counts from the lowest state in its own cell, so where the interface binds the mover it can have a higher one than the crystal and still carry more.", "known_errors": "In random cases without a gap, a second search, twice as hard and on another potential, changed the easiest direction's value by 0.03 eV on average (2% of the mean value), and by over 0.1 eV in 4 of 32, and the other direction's by 0.02 eV on average (1% of the mean value), and by over 0.1 eV in 3 of 32. In tests, mostly of metals' grain boundaries, a new search in a cell of about twice the area changed the easiest direction's value by 0.15 eV on average (8% of the mean value), and by over 0.1 eV in 7 of 12, and the other direction's by 0.13 eV on average (6% of the mean value), and by over 0.1 eV in 3 of 11. One ordered boundary or interface at 0 K isn't a real one, which is more disordered and has many routes. ", "lab_check": "This sort missed its lab check, of activation energies along wires' interfaces. Differences between liners or caps were off by 0.39 eV, or 128% of their measured size. Real liners and caps are often amorphous, and ours are crystals.", "clean_interface": {"method": "r²SCAN", "surface_cells_of_wire_and_partner": [9, 13], "angle_between_their_shortest_lattice_vectors_deg": 13.9, "wire_strain_percent": 0, "partner_principal_strains_percent": [1.5, 1.5], "wire_thickness_A": 12.5, "partner_thickness_A": 10.2, "wire_atoms_in_a_full_layer": 27, "wire_atoms_added_at_the_interface": 0, "wires_outer_layers": [{"atoms": 27, "spacing_from_the_partners_first_layer_A": 2.81}], "pairs_across_the_interface": {"Co-C": {"shortest_A": 3.48}, "Co-Si": {"shortest_A": 2.53, "within_2.84_A": {"pairs_per_nm2": 5.4, "mean_A": 2.58}}, "Si-C": {"shortest_A": 2.94}, "Si-Si": {"shortest_A": 2.36, "within_2.66_A": {"pairs_per_nm2": 8.2, "mean_A": 2.46}}}, "a_layer_of_the_wire": "It has 3 planes, over which its values are means. The outermost plane is 2.18 Å from the partner's first layer.", "work_of_separation_J_m2": 2.98, "work_of_parting_one_layer_within_the_wire_J_m2": 3.09, "found_by": "learned potentials' searches over translations and the number of the wire's formula units, with the lowest forms relaxed in r²SCAN. The orientation and termination were chosen, and the interface was kept sharp."}, "doubts": ["Some of these results are doubtful; see the notes after them."], "in_the_perfect_crystal": [{"defect": "Sb in place of Si, with one Si vacancy", "searched": {"PET-MAD": {"starts": 105, "forms": 17, "paths": 30}, "r²SCAN": {"forms": 7, "paths": 5}}, "forms": [{"form": "A", "Sb": {"neighbours_A": {"Co": [2.38, 2.39, 2.44, 2.44], "Si": [2.75, 2.75, 2.75, 2.75, 2.83]}, "next_atom_beyond_those_A": 3.71, "Voronoi_volume_A3": 16.2, "from_the_nearest_Si_site_A": 0.13, "Bader_charge_e": 0.3}, "emptiest_Si_site_before_it_was_emptied": {"neighbours_A": {"Co": [2.3, 2.3, 2.3, 2.3], "Si": [2.66, 2.66, 2.66, 2.66, 2.66, 2.66]}, "next_atom_beyond_those_A": 3.76, "Voronoi_volume_A3": 13.5}, "nearest_atom_to_that_site_now_A": 2.14, "Sb_to_that_A": 2.53, "over_the_lowest_form_eV": {"r²SCAN": 0.0}}, {"form": "B", "Sb": {"neighbours_A": {"Co": [2.42, 2.53, 2.54], "Si": [2.65, 2.65, 2.89, 2.89, 3.05]}, "next_atom_beyond_those_A": 3.39, "Voronoi_volume_A3": 18.7, "from_the_nearest_Si_site_A": 0.43, "Bader_charge_e": 0.18}, "emptiest_Si_site_before_it_was_emptied": {"neighbours_A": {"Co": [2.3, 2.3, 2.3, 2.3], "Si": [2.66, 2.66, 2.66, 2.66, 2.66, 2.66]}, "next_atom_beyond_those_A": 3.76, "Voronoi_volume_A3": 13.5}, "nearest_atom_to_that_site_now_A": 2.18, "Sb_to_that_A": 2.32, "host_atoms_well_off_their_sites": 1, "over_the_lowest_form_eV": {"r²SCAN": 0.03}}, {"form": "C", "Sb": {"neighbours_A": {"Co": [2.42, 2.55, 2.57], "Si": [2.64, 2.67, 2.91, 2.91, 3.05]}, "next_atom_beyond_those_A": 3.39, "Voronoi_volume_A3": 19.1, "from_the_nearest_Si_site_A": 0.47, "Bader_charge_e": 0.16}, "emptiest_Si_site_before_it_was_emptied": {"neighbours_A": {"Co": [2.3, 2.3, 2.3, 2.3], "Si": [2.66, 2.66, 2.66, 2.66, 2.66, 2.66]}, "next_atom_beyond_those_A": 3.76, "Voronoi_volume_A3": 13.5}, "nearest_atom_to_that_site_now_A": 2.15, "Sb_to_that_A": 2.28, "host_atoms_well_off_their_sites": 1, "over_the_lowest_form_eV": {"r²SCAN": 0.4}}, {"form": "D", "Sb": {"neighbours_A": {"Co": [2.47, 2.47, 2.48], "Si": [2.64, 2.65, 2.65, 2.91, 2.91, 2.92]}, "next_atom_beyond_those_A": 3.48, "Voronoi_volume_A3": 17.4, "from_the_nearest_Si_site_A": 0.34, "Bader_charge_e": 0.1}, "emptiest_Si_site_before_it_was_emptied": {"neighbours_A": {"Co": [2.3, 2.3, 2.3, 2.3], "Si": [2.66, 2.66, 2.66, 2.66, 2.66, 2.66]}, "next_atom_beyond_those_A": 3.76, "Voronoi_volume_A3": 13.5}, "nearest_atom_to_that_site_now_A": 2.15, "Sb_to_that_A": 3.48, "host_atoms_well_off_their_sites": 1, "over_the_lowest_form_eV": {"r²SCAN": 0.51}}], "main_hops": [{"hop": 1, "between_forms": ["A", "A"], "atoms_that_move_A": [["Sb", 2.4]], "Sb_at_the_top": {"neighbours_A": {"Co": [2.3, 2.31]}, "next_atom_beyond_those_A": 2.96, "Voronoi_volume_A3": 17.6, "Bader_charge_e": 0.41}, "top_over_its_two_ends_eV": {"r²SCAN": [1.47, 1.47]}, "top_over_the_lowest_form_eV": {"r²SCAN": 1.47}}, {"hop": 2, "between_forms": ["D", "C"], "atoms_that_move_A": [["Si", 2.77]], "Si_at_the_top": {"neighbours_A": {"Co": [2.21, 2.8, 2.84], "Si": [2.47, 2.5], "Sb": [2.67]}, "next_atom_beyond_those_A": 3.01, "Voronoi_volume_A3": 16.9, "Bader_charge_e": 0.27}, "top_over_its_two_ends_eV": {"r²SCAN": [1.11, 1.22]}, "top_over_the_lowest_form_eV": {"r²SCAN": 1.62}}], "lowest_route_in_any_direction": {"hops_in_a_repeat": 20, "repeat_A": 3.76, "highest_hop": 2, "migration_barrier_eV": {"r²SCAN": 1.62, "PBEsol": 1.43, "RPBE": 1.36}}}], "at_the_interface": [{"defect": "Sb in place of Si, with one Si vacancy", "searched": {"PET-MAD": {"starts": 614, "forms": 295, "paths": 411}, "r²SCAN": {"forms": 67, "paths": 38, "further_tops_looked_at": 18}}, "forms": [{"form": "A", "Sb": {"height_A": -1.13, "neighbours_A": {"Co": [2.43, 2.47, 2.55], "Si": [2.47, 2.59, 2.63, 2.87]}, "next_atom_beyond_those_A": 3.32, "Voronoi_volume_A3": 17.3, "from_the_nearest_Si_site_A": 0.21, "Bader_charge_e": -0.13}, "emptiest_Si_site_before_it_was_emptied": {"height_A": -4.07, "neighbours_A": {"Co": [2.22, 2.29, 2.29, 2.29], "Si": [2.61, 2.65, 2.65, 2.67, 2.69, 2.76]}, "next_atom_beyond_those_A": 3.61, "Voronoi_volume_A3": 13.3}, "nearest_atom_to_that_site_now_A": 1.4, "Sb_to_that_A": 3.52, "host_atoms_well_off_their_sites": 1, "over_the_lowest_form_eV": {"r²SCAN": 0.0}}, {"form": "B", "Sb": {"height_A": -1.12, "neighbours_A": {"Co": [2.44, 2.45, 2.51], "Si": [2.51, 2.66, 2.72, 2.72]}, "next_atom_beyond_those_A": 3.27, "Voronoi_volume_A3": 17.0, "from_the_nearest_Si_site_A": 0.17, "Bader_charge_e": -0.03, "moment_muB": -0.01}, "emptiest_Si_site_before_it_was_emptied": {"height_A": -4.07, "neighbours_A": {"Co": [2.22, 2.29, 2.29, 2.29], "Si": [2.61, 2.65, 2.65, 2.67, 2.69, 2.76]}, "next_atom_beyond_those_A": 3.61, "Voronoi_volume_A3": 13.3}, "nearest_atom_to_that_site_now_A": 1.37, "Sb_to_that_A": 3.56, "host_atoms_well_off_their_sites": 1, "over_the_lowest_form_eV": {"r²SCAN": 0.01}}, {"form": "C", "Sb": {"height_A": -1.03, "neighbours_A": {"Co": [2.41, 2.5, 2.51], "Si": [2.49, 2.56, 2.74, 2.89], "C": [3.03]}, "next_atom_beyond_those_A": 3.16, "Voronoi_volume_A3": 16.6, "from_the_nearest_Si_site_A": 0.28, "Bader_charge_e": -0.06}, "emptiest_Si_site_before_it_was_emptied": {"height_A": -4.07, "neighbours_A": {"Co": [2.22, 2.29, 2.29, 2.29], "Si": [2.61, 2.65, 2.65, 2.67, 2.69, 2.76]}, "next_atom_beyond_those_A": 3.61, "Voronoi_volume_A3": 13.3}, "nearest_atom_to_that_site_now_A": 1.37, "Sb_to_that_A": 3.54, "host_atoms_well_off_their_sites": 1, "over_the_lowest_form_eV": {"r²SCAN": 0.04}}, {"form": "D", "Sb": {"height_A": -3.75, "neighbours_A": {"Co": [2.39, 2.47, 2.48, 2.49], "Si": [2.67, 2.78, 2.8, 2.84, 2.95]}, "next_atom_beyond_those_A": 3.28, "Voronoi_volume_A3": 16.8, "from_the_nearest_Si_site_A": 0.26}, "emptiest_Si_site_before_it_was_emptied": {"height_A": -1.02, "neighbours_A": {"Co": [2.24, 2.25, 2.27], "Si": [2.39, 2.44, 2.61, 2.76]}, "next_atom_beyond_those_A": 2.94, "Voronoi_volume_A3": 13.8}, "nearest_atom_to_that_site_now_A": 1.61, "Sb_to_that_A": 3.45, "host_atoms_well_off_their_sites": 1, "over_the_lowest_form_eV": {"r²SCAN": 0.43}}, {"form": "E", "Sb": {"height_A": -2.43, "neighbours_A": {"Co": [2.39, 2.43, 2.44, 2.56], "Si": [2.56, 2.66, 2.7, 2.75, 2.84, 2.85]}, "next_atom_beyond_those_A": 3.59, "Voronoi_volume_A3": 15.0, "from_the_nearest_Si_site_A": 0.17, "Bader_charge_e": 0.2}, "emptiest_Si_site_before_it_was_emptied": {"height_A": -2.48, "neighbours_A": {"Co": [2.27, 2.28, 2.32, 2.41], "Si": [2.49, 2.52, 2.58, 2.62, 2.69, 2.76]}, "next_atom_beyond_those_A": 3.71, "Voronoi_volume_A3": 13.0}, "nearest_atom_to_that_site_now_A": 1.96, "Sb_to_that_A": 3.74, "over_the_lowest_form_eV": {"r²SCAN": 1.61}}, {"form": "F", "Sb": {"height_A": -1.02, "neighbours_A": {"Co": [2.35, 2.48, 2.53], "Si": [2.5, 2.54, 2.56]}, "next_atom_beyond_those_A": 2.82, "Voronoi_volume_A3": 16.5, "from_the_nearest_Si_site_A": 0.16, "moment_muB": -0.0}, "emptiest_Si_site_before_it_was_emptied": {"height_A": -3.89, "neighbours_A": {"Co": [2.3, 2.31, 2.32, 2.46], "Si": [2.56, 2.62, 2.66, 2.71, 2.72, 2.72]}, "next_atom_beyond_those_A": 3.54, "Voronoi_volume_A3": 13.8}, "nearest_atom_to_that_site_now_A": 2.17, "Sb_to_that_A": 3.57, "host_atoms_well_off_their_sites": 1, "over_the_lowest_form_eV": {"r²SCAN": 1.62}}, {"form": "G", "Sb": {"height_A": -2.15, "neighbours_A": {"Co": [2.4, 2.48, 2.52, 2.59], "Si": [2.68, 2.74, 2.8, 2.89]}, "next_atom_beyond_those_A": 3.12, "Voronoi_volume_A3": 16.8, "from_the_nearest_Si_site_A": 0.67, "Bader_charge_e": 0.3}, "emptiest_Si_site_before_it_was_emptied": {"height_A": -1.02, "neighbours_A": {"Co": [2.24, 2.25, 2.27], "Si": [2.39, 2.44, 2.61, 2.76]}, "next_atom_beyond_those_A": 2.94, "Voronoi_volume_A3": 13.8}, "nearest_atom_to_that_site_now_A": 1.79, "Sb_to_that_A": 1.79, "host_atoms_well_off_their_sites": 2, "over_the_lowest_form_eV": {"r²SCAN": 1.91}}], "main_hops": [{"hop": 1, "between_forms": ["F", "D"], "atoms_that_move_A": [["Sb", 3.48], ["Co", 1.03]], "Sb_at_the_top": {"height_A": -2.0, "neighbours_A": {"Co": [2.42, 2.44, 2.5], "Si": [2.46, 2.47]}, "next_atom_beyond_those_A": 2.97, "Voronoi_volume_A3": 17.9, "moment_muB": -0.0}, "top_over_its_two_ends_eV": {"r²SCAN": [1.06, 2.25]}, "top_over_the_lowest_form_eV": {"r²SCAN": 2.68}}, {"hop": 2, "between_forms": ["one that isn't listed", "one that isn't listed"], "atoms_that_move_A": [["Si", 2.84]], "Si_at_the_top": {"height_A": -3.04, "neighbours_A": {"Co": [2.14, 2.21]}, "next_atom_beyond_those_A": 2.57, "Voronoi_volume_A3": 16.6, "Bader_charge_e": 0.52}, "top_over_the_lowest_form_eV": {"r²SCAN": 2.7}}, {"hop": 3, "between_forms": ["one that isn't listed", "one that isn't listed"], "atoms_that_move_A": [["Si", 2.84]], "Si_at_the_top": {"height_A": -1.88, "neighbours_A": {"Co": [2.06, 2.1]}, "next_atom_beyond_those_A": 2.42, "Voronoi_volume_A3": 15.1, "Bader_charge_e": 0.79}, "top_over_the_lowest_form_eV": {"r²SCAN": 2.71}}, {"hop": 4, "between_forms": ["G", "E"], "atoms_that_move_A": [["Si", 2.15], ["Co", 0.97]], "Si_at_the_top": {"height_A": -0.94, "neighbours_A": {"Co": [2.13, 2.15, 2.59], "Si": [2.36]}, "next_atom_beyond_those_A": 2.89, "Voronoi_volume_A3": 15.8, "Bader_charge_e": 0.61}, "top_over_its_two_ends_eV": {"r²SCAN": [0.86, 1.16]}, "top_over_the_lowest_form_eV": {"r²SCAN": 2.77}}], "lowest_route_along_[-101]": {"hops_in_a_repeat": 43, "repeat_A": {"[-101]": 5.64, "[1-21]": 9.76}, "highest_hop": 4, "migration_barrier_eV": {"r²SCAN": 2.77, "PBEsol": 2.73, "RPBE": 2.4}}, "lowest_route_along_[1-21]": {"hops_in_a_repeat": 43, "repeat_A": {"[-101]": 5.64, "[1-21]": 9.76}, "highest_hop": 4, "migration_barrier_eV": {"r²SCAN": 2.77, "PBEsol": 2.73, "RPBE": 2.4}}}], "result": {"in the perfect crystal": {"migration_barrier_eV": {"r²SCAN": 1.62, "PBEsol": 1.43, "RPBE": 1.36}}, "along [-101]": {"migration_barrier_eV": {"r²SCAN": 2.77, "PBEsol": 2.73, "RPBE": 2.4}}, "along [1-21]": {"migration_barrier_eV": {"r²SCAN": 2.77, "PBEsol": 2.73, "RPBE": 2.4}}, "segregation_energy_eV_negative_if_bound": {"r²SCAN": -1.15, "PBEsol": -1.1, "RPBE": -1.03}, "easiest_top_over_the_lowest_state_in_the_perfect_crystal_eV": {"r²SCAN": 1.62, "PBEsol": 1.63, "RPBE": 1.37}, "easiest_direction_less_the_perfect_crystal_eV": {"r²SCAN": 1.16, "PBEsol": 1.3, "RPBE": 1.04}, "agreement": "The methods agree on the sign. In r²SCAN, PBEsol and RPBE the migration barrier is higher along the interface. They span 0.26 eV, or 20% of the largest.", "with_the_segregation_energy_counted": {"about": "That difference plus the segregation energy is the change in the activation energy of the flux that this defect carries, while it's dilute and in equilibrium with the perfect crystal. A strongly bound one soon fills its sites, and then gains less. Another defect may carry more.", "easiest_direction_less_the_perfect_crystal_eV": {"r²SCAN": 0.01, "PBEsol": 0.2, "RPBE": 0.01}, "agreement": "In PBEsol that flux has a higher activation energy along the interface. In r²SCAN and RPBE the difference is within 0.05 eV of zero. They span 0.19 eV, or 95% of the largest."}, "log10_rates": {"about": "The common logarithm of (kT/h) exp(−E/kT), per second, with that migration barrier as E. The prefactor is assumed, and entropies and correlation are left out, so it may be off by a few powers of ten. It's for a defect that is already there.", "at_100_C": {"easiest direction": {"r²SCAN": -24.5, "PBEsol": -24.0, "RPBE": -19.5, "spread": 5.0}, "perfect crystal": {"r²SCAN": -9.0, "PBEsol": -6.4, "RPBE": -5.5, "spread": 3.5}}, "at_400_C": {"easiest direction": {"r²SCAN": -7.6, "PBEsol": -7.3, "RPBE": -4.8, "spread": 2.8}, "perfect crystal": {"r²SCAN": 1.0, "PBEsol": 2.4, "RPBE": 3.0, "spread": 2.0}}}}, "structures": {"of": "Sb in place of Si, with one Si vacancy, at the interface, relaxed in r²SCAN", "cell_A": [[11.2757, 0.0, 0.0], [-5.6379, 9.765, 0.0], [0.0, 0.0, 22.6216]], "interface_at_z_A": 11.31, "symbols": "Co Co Co Co Co Co Co Co Co C C C C C C C C C C C C C Si Si Si Si Si Si Si Si Si Si Si Si Si Si Si Si Si Si Si Si Si Si Si Si Si Si Si Si Si Si Si Co Co Co Co Co Co Co Co Co Co Co Co Co Co Co Co Co Co Co Co Co Co Co Co Co Co Co C C C C C C C C C C C C C C C C C C C C C C C C C C C C C C C C C C C C C C C Si Si Si Si Si Si Si Si Si Si Si Si Si Si Si Si Si Si Si Si Si Si Si Si Si Si Si Si Si Si Si Si Si Si Si Si Si Si Si Si Si Si Si Si Si Si Si Si Si Si Si Si Si Si Si Si Si Si Si Si Si Si Si Si Si Si Si Si Si Si Si Si Si Si Si Si Si Si Si Si Si Si Si Si Si Si Si Si Si Si Si Sb", "lowest_form_A": [[3.52, 9.18, 0.22], [7.62, 2.18, 0.18], [5.58, 5.51, 0.18], [-4.07, 8.22, 0.22], [0.56, 2.13, 0.22], [-1.73, 5.23, 0.85], [-0.24, 8.65, 0.85], [3.72, 2.08, 0.18], [1.98, 5.65, 0.85], [-0.99, 3.49, 20.52], [1.18, 1.27, 20.56], [2.13, 4.2, 20.49], [-2.11, 8.88, 20.52], [4.35, 2.07, 20.63], [5.26, 4.96, 20.63], [0.0, 6.51, 20.6], [0.94, 9.51, 20.49], [7.31, 2.73, 20.63], [-3.06, 5.83, 20.49], [3.12, 7.15, 20.52], [9.59, 0.39, 20.56], [6.15, 8.11, 20.56], [0.0, 0.0, 22.28], [-1.45, 3.33, 22.35], [-3.43, 6.1, 22.3], [-2.02, 9.36, 22.35], [2.08, 3.74, 22.3], [0.0, 6.51, 22.53], [1.36, 9.69, 22.3], [5.64, 3.26, 22.18], [3.49, 6.84, 22.35], [9.61, 1.35, 1.14], [7.44, 4.28, 1.16], [5.31, 7.64, 1.14], [2.0, 0.78, 1.14], [0.26, 4.25, 1.18], [-2.08, 7.42, 1.18], [5.62, 1.18, 1.16], [3.86, 4.31, 1.16], [1.83, 7.86, 1.18], [9.04, 2.17, 20.0], [0.0, 0.0, 19.83], [0.77, 2.98, 19.95], [-3.44, 7.62, 19.95], [3.0, 0.85, 20.0], [3.9, 3.78, 19.94], [-1.33, 5.28, 19.96], [-0.4, 8.28, 19.96], [6.06, 1.49, 19.94], [6.96, 4.5, 19.94], [1.74, 5.97, 19.96], [2.68, 8.94, 19.95], [4.88, 6.74, 20.0], [5.51, 7.62, 3.41], [9.49, 1.21, 3.4], [7.49, 4.38, 3.42], [-1.88, 7.68, 3.45], [1.94, 0.97, 3.41], [-0.04, 4.3, 3.47], [1.94, 7.62, 3.48], [5.67, 1.15, 3.43], [3.79, 4.31, 3.44], [-3.75, 6.55, 6.55], [0.01, 0.02, 6.65], [-1.92, 3.25, 6.62], [0.01, 6.53, 6.57], [-1.89, 9.75, 6.59], [1.87, 3.28, 6.53], [3.74, 6.57, 6.59], [1.9, 9.86, 6.55], [5.69, 3.26, 6.51], [-1.79, 5.39, 9.78], [-3.84, 8.54, 9.87], [0.14, 2.2, 9.86], [1.89, 5.54, 9.77], [-0.07, 8.62, 9.77], [3.72, 2.19, 9.39], [5.62, 5.49, 9.5], [3.64, 8.9, 9.91], [7.58, 2.31, 8.64], [-2.12, 8.81, 13.01], [0.01, 6.5, 12.92], [0.95, 9.49, 13.02], [2.13, 4.2, 12.99], [3.07, 7.19, 13.0], [9.57, 0.47, 13.1], [4.33, 2.01, 13.08], [5.25, 4.99, 13.05], [6.11, 8.02, 13.11], [1.27, 1.25, 13.11], [7.39, 2.74, 13.11], [-3.05, 5.81, 12.97], [-0.93, 3.5, 13.0], [-1.71, 7.01, 15.51], [0.43, 4.76, 15.51], [1.32, 7.73, 15.52], [2.6, 2.51, 15.57], [3.48, 5.49, 15.54], [4.35, 8.48, 15.55], [4.79, 0.25, 15.55], [5.65, 3.25, 15.57], [6.53, 6.25, 15.56], [-3.87, 9.27, 15.55], [7.81, 0.98, 15.57], [8.68, 4.02, 15.55], [-0.45, 1.76, 15.55], [-1.3, 5.27, 18.06], [0.83, 3.01, 18.05], [1.74, 5.99, 18.06], [3.03, 0.79, 18.08], [3.92, 3.77, 18.06], [4.82, 6.75, 18.08], [-0.42, 8.26, 18.06], [6.06, 1.5, 18.06], [6.96, 4.49, 18.06], [-3.43, 7.54, 18.05], [2.62, 8.97, 18.05], [9.08, 2.22, 18.08], [0.01, -0.0, 17.97], [-3.86, 8.57, 2.62], [0.17, 2.15, 2.62], [-1.9, 5.49, 3.0], [0.07, 8.73, 2.99], [3.75, 2.15, 2.61], [1.87, 5.39, 3.0], [3.72, 8.85, 2.62], [7.56, 2.19, 2.61], [5.63, 5.46, 2.61], [0.0, 0.02, 4.29], [9.34, 3.28, 4.34], [7.44, 6.55, 4.26], [3.81, 0.06, 4.32], [1.9, 3.18, 4.25], [0.01, 6.53, 4.32], [7.6, 0.11, 4.26], [5.66, 3.28, 4.25], [3.77, 6.48, 4.32], [-1.88, 7.62, 5.77], [1.87, 1.07, 5.75], [-0.04, 4.33, 5.8], [1.88, 7.68, 5.79], [5.64, 1.1, 5.76], [3.78, 4.36, 5.77], [5.62, 7.65, 5.75], [9.44, 1.12, 5.75], [7.53, 4.35, 5.76], [-3.78, 8.68, 7.41], [0.04, 2.19, 7.39], [-1.87, 5.45, 7.34], [0.0, 8.7, 7.35], [3.76, 2.19, 7.18], [1.88, 5.45, 7.35], [3.77, 8.73, 7.36], [5.63, 5.49, 7.24], [0.0, 6.53, 8.82], [-1.96, 9.69, 8.84], [1.9, 3.33, 8.81], [3.73, 6.62, 8.86], [7.54, -0.02, 8.74], [5.56, 3.42, 8.68], [7.55, 6.46, 8.83], [-0.02, 0.04, 8.97], [-1.71, 3.32, 8.84], [-1.91, 7.53, 10.21], [2.03, 1.01, 10.28], [0.1, 4.38, 10.22], [1.84, 7.67, 10.2], [3.77, 4.32, 10.16], [5.44, 7.58, 10.3], [9.2, 1.39, 10.2], [7.49, 4.26, 10.06], [-3.46, 7.62, 12.33], [-1.35, 5.28, 12.27], [-0.37, 8.29, 12.28], [0.77, 2.94, 12.33], [1.75, 5.94, 12.26], [2.72, 8.95, 12.33], [3.0, 0.79, 12.46], [3.91, 3.77, 12.45], [4.84, 6.75, 12.46], [0.01, -0.01, 12.6], [6.1, 1.5, 12.63], [6.98, 4.47, 12.41], [9.09, 2.19, 12.44], [-3.02, 5.78, 14.89], [-0.88, 3.51, 14.9], [0.01, 6.5, 14.85], [1.29, 1.26, 14.99], [2.15, 4.24, 14.9], [3.05, 7.22, 14.9], [-2.14, 8.77, 14.91], [4.33, 2.01, 14.97], [5.23, 5.0, 14.95], [6.1, 8.01, 14.98], [0.9, 9.48, 14.93], [7.39, 2.75, 14.98], [9.55, 0.48, 14.98], [8.69, 4.0, 17.45], [-0.46, 1.76, 17.43], [0.42, 4.76, 17.42], [-3.88, 9.28, 17.43], [2.58, 2.53, 17.46], [3.49, 5.51, 17.45], [-1.71, 7.02, 17.42], [4.77, 0.25, 17.45], [5.64, 3.25, 17.45], [6.55, 6.26, 17.45], [1.31, 7.74, 17.42], [7.8, 0.96, 17.46], [4.35, 8.48, 17.43], [5.83, 1.27, 10.18]], "top_of_the_easiest_route_A": [[3.52, 9.18, 0.22], [7.62, 2.18, 0.18], [5.58, 5.51, 0.18], [-4.07, 8.22, 0.22], [0.56, 2.13, 0.22], [-1.73, 5.23, 0.85], [-0.24, 8.65, 0.85], [3.72, 2.08, 0.18], [1.98, 5.65, 0.85], [-0.99, 3.49, 20.52], [1.18, 1.27, 20.56], [2.13, 4.2, 20.49], [-2.11, 8.88, 20.52], [4.35, 2.07, 20.63], [5.26, 4.96, 20.63], [0.0, 6.51, 20.6], [0.94, 9.51, 20.49], [7.31, 2.73, 20.63], [-3.06, 5.83, 20.49], [3.12, 7.15, 20.52], [9.59, 0.39, 20.56], [6.15, 8.11, 20.56], [0.0, 0.0, 22.28], [-1.45, 3.33, 22.35], [-3.43, 6.1, 22.3], [-2.02, 9.36, 22.35], [2.08, 3.74, 22.3], [0.0, 6.51, 22.53], [1.36, 9.69, 22.3], [5.64, 3.26, 22.18], [3.49, 6.84, 22.35], [9.61, 1.35, 1.14], [7.44, 4.28, 1.16], [5.31, 7.64, 1.14], [2.0, 0.78, 1.14], [0.26, 4.25, 1.18], [-2.08, 7.42, 1.18], [5.62, 1.18, 1.16], [3.86, 4.31, 1.16], [1.83, 7.86, 1.18], [9.04, 2.17, 20.0], [0.0, 0.0, 19.83], [0.77, 2.98, 19.95], [-3.44, 7.62, 19.95], [3.0, 0.85, 20.0], [3.9, 3.78, 19.94], [-1.33, 5.28, 19.96], [-0.4, 8.28, 19.96], [6.06, 1.49, 19.94], [6.96, 4.5, 19.94], [1.74, 5.97, 19.96], [2.68, 8.94, 19.95], [4.88, 6.74, 20.0], [5.32, 7.67, 3.38], [9.29, 1.27, 3.39], [7.22, 4.43, 3.46], [-2.13, 7.73, 3.53], [1.75, 1.06, 3.39], [-0.27, 4.4, 3.4], [1.64, 7.76, 3.42], [5.48, 1.29, 3.46], [3.5, 4.45, 3.37], [-4.11, 6.72, 6.56], [-0.38, 0.12, 6.48], [-2.23, 3.44, 6.5], [-0.29, 6.65, 6.54], [-2.19, 9.94, 6.59], [1.55, 3.37, 6.49], [3.41, 6.68, 6.54], [1.55, 9.91, 6.52], [5.3, 3.45, 6.6], [-2.29, 5.7, 9.48], [-4.5, 9.39, 9.97], [-0.38, 2.35, 9.38], [1.55, 5.64, 9.82], [-0.43, 8.7, 9.85], [3.63, 2.39, 10.38], [5.22, 5.77, 9.6], [3.24, 8.94, 9.79], [7.1, 2.38, 9.4], [-2.01, 8.81, 13.04], [0.1, 6.49, 12.96], [1.06, 9.45, 13.03], [2.26, 4.2, 13.08], [3.16, 7.16, 12.97], [9.75, 0.39, 13.0], [4.5, 1.98, 13.21], [5.33, 4.93, 13.04], [6.25, 7.93, 13.07], [1.45, 1.19, 13.14], [7.52, 2.7, 13.08], [-2.89, 5.7, 13.06], [-0.76, 3.43, 13.05], [-1.64, 7.0, 15.53], [0.5, 4.74, 15.54], [1.4, 7.71, 15.53], [2.68, 2.49, 15.6], [3.56, 5.48, 15.56], [4.43, 8.44, 15.52], [4.88, 0.22, 15.59], [5.75, 3.23, 15.6], [6.61, 6.22, 15.56], [-3.79, 9.23, 15.56], [7.92, 0.94, 15.55], [8.77, 3.96, 15.58], [-0.36, 1.71, 15.55], [-1.26, 5.25, 18.07], [0.86, 2.99, 18.05], [1.78, 5.98, 18.06], [3.06, 0.78, 18.09], [3.96, 3.76, 18.07], [4.87, 6.74, 18.08], [-0.37, 8.24, 18.07], [6.11, 1.48, 18.07], [7.0, 4.48, 18.07], [-3.4, 7.53, 18.06], [2.67, 8.95, 18.05], [9.13, 2.19, 18.09], [0.05, -0.02, 17.98], [-4.02, 8.62, 2.61], [-0.02, 2.23, 2.65], [-2.19, 5.55, 2.96], [-0.26, 8.88, 3.0], [3.59, 2.23, 2.6], [1.58, 5.54, 2.98], [3.55, 8.9, 2.62], [7.39, 2.26, 2.61], [5.46, 5.53, 2.6], [-0.2, 0.08, 4.19], [9.11, 3.37, 4.26], [7.19, 6.63, 4.26], [3.57, 0.15, 4.32], [1.66, 3.29, 4.22], [-0.26, 6.62, 4.29], [7.36, 0.18, 4.23], [5.35, 3.41, 4.29], [3.5, 6.64, 4.26], [-2.19, 7.76, 5.82], [1.55, 1.18, 5.71], [-0.31, 4.48, 5.75], [1.57, 7.74, 5.75], [5.34, 1.27, 5.77], [3.43, 4.53, 5.73], [5.28, 7.73, 5.7], [9.08, 1.26, 5.71], [7.16, 4.53, 5.77], [-4.17, 8.88, 7.28], [-0.36, 2.33, 7.17], [-2.22, 5.61, 7.24], [-0.3, 8.8, 7.33], [1.56, 5.51, 7.4], [3.38, 8.83, 7.32], [7.2, 2.33, 7.2], [5.29, 5.62, 7.32], [-0.32, 6.64, 8.8], [3.44, 2.4, 7.12], [3.34, 6.76, 8.81], [7.07, 0.16, 8.8], [5.19, 3.5, 8.91], [7.07, 6.84, 8.84], [-0.6, 0.21, 8.73], [-2.27, 3.5, 8.76], [-2.54, 7.78, 10.32], [1.49, 2.15, 10.37], [-0.43, 4.57, 10.13], [1.47, 7.75, 10.22], [5.52, 1.16, 10.37], [3.41, 4.54, 10.17], [5.15, 7.88, 10.24], [8.98, 1.44, 10.17], [7.1, 4.55, 10.11], [-3.27, 7.49, 12.5], [-1.17, 5.18, 12.39], [-0.3, 8.29, 12.29], [0.99, 2.92, 12.55], [1.82, 5.92, 12.29], [2.81, 8.93, 12.29], [3.2, 0.86, 12.46], [4.0, 3.66, 12.47], [4.93, 6.68, 12.41], [0.27, -0.1, 12.34], [6.21, 1.45, 12.57], [7.08, 4.44, 12.46], [9.24, 2.13, 12.45], [-2.92, 5.72, 14.95], [-0.78, 3.46, 14.95], [0.09, 6.48, 14.88], [1.4, 1.21, 14.99], [2.25, 4.23, 14.96], [3.13, 7.2, 14.88], [-2.05, 8.77, 14.94], [4.44, 1.98, 15.04], [5.3, 4.97, 14.95], [6.19, 7.96, 14.95], [0.99, 9.46, 14.93], [7.48, 2.71, 14.98], [9.67, 0.43, 14.9], [8.74, 3.97, 17.47], [-0.41, 1.73, 17.43], [0.47, 4.75, 17.44], [-3.83, 9.26, 17.44], [2.63, 2.51, 17.47], [3.54, 5.5, 17.46], [-1.67, 7.0, 17.43], [4.82, 0.23, 17.47], [5.7, 3.24, 17.47], [6.59, 6.24, 17.46], [1.36, 7.72, 17.43], [7.86, 0.94, 17.44], [4.4, 8.46, 17.41], [-2.34, 10.12, 9.02]]}, "notes_on_the_results": {"doubts": ["For Sb in place of Si, with one Si vacancy, at the interface: at its highest point in either direction the two sides have sheared by 0.6 Å, which one defect couldn't do to a wide interface, so that barrier may depend on the cell's width."]}, "run_times": ["search for forms and paths on the learned potential PET-MAD, 2 runs (95 to 211 atoms): 30 to 14,833 s each on 16 vCPUs (AMD EPYC, AMD EPYC 9755).", "r²SCAN relaxations of forms, paths and saddles in the DFT code, 27 runs (95 to 211 atoms): 15 to 358 s each on one H100.", "force constants on the learned potential PET-MAD, from which DFT's optimiser starts, 25 runs (95 to 211 atoms): 63 to 900 s each on 8 vCPUs (AMD EPYC, AMD EPYC 9755, Intel Xeon).", "search for forms and paths on the learned potential PET-MAD, 21 runs (95 to 211 atoms): 2 to 2,709 s each on 8 vCPUs (AMD EPYC, AMD EPYC 9755, Intel Xeon).", "r²SCAN single point, with a search for lower electronic states, in the DFT code, 11 runs (211 atoms): 42 to 67 s each on one H100.", "PBEsol stresses of the perfect crystal, for its lattice, in the DFT code (3 atoms): 6 s on 16 vCPUs (AMD EPYC).", "PBEsol single point, with a search for lower electronic states, in the DFT code, 3 runs (211 atoms): 21 to 22 s each on one H100.", "RPBE stresses of the perfect crystal, for its lattice, in the DFT code (3 atoms): 6 s on 16 vCPUs (AMD EPYC).", "RPBE single point, with a search for lower electronic states, in the DFT code, 3 runs (211 atoms): 22 to 28 s each on one H100.", "r²SCAN single point, with a search for lower electronic states, in the DFT code (212 atoms): 608 s on 16 vCPUs (AMD EPYC).", "PBEsol single point, with a search for lower electronic states, in the DFT code (212 atoms): 225 s on 16 vCPUs (AMD EPYC).", "RPBE single point, with a search for lower electronic states, in the DFT code (212 atoms): 487 s on 16 vCPUs (Intel Xeon).", "r²SCAN relaxations of forms, paths and saddles in the DFT code, 4 runs (95 atoms): 140 to 705 s each on 8 vCPUs (AMD EPYC, AMD EPYC 9755).", "r²SCAN single point, with a search for lower electronic states, in the DFT code, 7 runs (95 to 96 atoms): 340 to 838 s each on 8 vCPUs (AMD EPYC, AMD EPYC 9755).", "PBEsol single point, with a search for lower electronic states, in the DFT code, 4 runs (95 to 96 atoms): 149 to 341 s each on 8 vCPUs (AMD EPYC, AMD EPYC 9755).", "RPBE single point, with a search for lower electronic states, in the DFT code, 4 runs (95 to 96 atoms): 137 to 286 s each on 8 vCPUs (AMD EPYC, AMD EPYC 9755)."]}